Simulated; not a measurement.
{"formula": "KHC5O4S2", "space_group": "P2_1/c", "property": "orbital make-up of the electronic states", "method": {"name": "r²SCAN+rVV10, with Löwdin's projections of the states", "program": "our DFT code", "known_error": "In our tests on 61 crystals, our DFT code and VASP agreed within 0.05 eV on a centre and 1 point on a share nine times in ten, but another choice of orbitals often changes a share by 10 to 60% of itself, and typically moves a centre by 0.1 eV, or by 0.3 for an early metal's d and 0.7 for a metal's p."}, "notes": ["Our DFT code projects the states on free atoms' orbitals, made orthogonal by Löwdin's method, and our own script averages over energy, so counts and shares are approximate.", "A shell's centre is the mean energy of the middle 80% of its filled states, over all its element's atoms, and its marks are the means around their 10% and 90% points. Its count includes its share of the bonds, so a formally empty shell has one too.", "Energies are from the valence-band top, and states are counted down to −12 eV, or −17 for K 3p. A shell may have gaps between its marks, so its centre is a mean and needn't be a level. Weight in a distant band can pull a mark far out, and the centre too.", "The shares of the highest filled and the lowest empty state are means over any states that are degenerate with them. Those within 0.3 eV can differ, since a flatter band nearby can outweigh that state.", "The rest of the states lies in shells that aren't named, such as most elements' outer s, or in no orbital, as between the atoms. Most metals' empty p shells aren't projected on, so their neighbours' counts and shares take in part of that weight."], "caution": "Some of these results are doubtful; see the notes after them.", "values": {"filled_shells": {"K 3p": {"electrons_per_atom": 6.0, "centre_eV": -13.17, "lower_mark_eV": -13.3, "upper_mark_eV": -12.9}, "H 1s": {"electrons_per_atom": 0.4, "centre_eV": -10.58, "lower_mark_eV": -11.5, "upper_mark_eV": -5.6}, "C 2p": {"electrons_per_atom": 2.1, "centre_eV": -6.66, "lower_mark_eV": -10.4, "upper_mark_eV": -2.7}, "O 2p": {"electrons_per_atom": 4.6, "centre_eV": -5.1, "lower_mark_eV": -9.2, "upper_mark_eV": -2.7}, "S 3p": {"electrons_per_atom": 3.7, "centre_eV": -4.79, "lower_mark_eV": -8.2, "upper_mark_eV": -1.5}}, "shares_within_0.3_eV_of_the_valence_band_top_percent": {"S 3p": 60, "C 2p": 34, "O 2p": 4, "the rest": 3}, "shares_within_0.3_eV_of_the_conduction_band_bottom_percent": {"C 2p": 60, "O 2p": 25, "S 3p": 10, "the rest": 5}, "shares_of_the_highest_filled_state_percent": {"S 3p": 58, "C 2p": 35, "O 2p": 5, "the rest": 2}, "shares_of_the_lowest_empty_state_percent": {"C 2p": 61, "O 2p": 25, "S 3p": 10, "the rest": 5}}, "structure": {"cell": {"a": 8.82, "b": 3.884, "c": 23.559, "beta": 109.11}, "sites": [["K", "4e", 0.0815, 0.0369, 0.1837], ["H", "4e", 0.4664, 0.7475, 0.7952], ["C", "4e", 0.2657, 0.5458, 0.8183], ["C", "4e", 0.3433, 0.0276, 0.6468], ["C", "4e", 0.3905, 0.1014, 0.372], ["C", "4e", 0.4474, 0.609, 0.1137], ["C", "4e", 0.4941, 0.0804, 0.9739], ["O", "4e", 0.1235, 0.0342, 0.3113], ["O", "4e", 0.1996, 0.5477, 0.1285], ["O", "4e", 0.3074, 0.7412, 0.7827], ["O", "4e", 0.4042, 0.2259, 0.6931], ["S", "4e", 0.3091, 0.2027, 0.9218], ["S", "4e", 0.3378, 0.6848, 0.5472]], "relaxed_in": "r²SCAN+rVV10", "starting_structure": "a calculated one from the Materials Cloud three-dimensional crystals database, as copied in the data set Massive Atomic Diversity"}, "ground_state": {"method": "r²SCAN+rVV10", "program": "our DFT code", "energy_above_hull_meV_per_atom": 195, "magnetic_order": "none"}, "notes_on_the_results": {"notes": ["What a shell has below the lowest energy that is counted, as in the 2s bands of N, O and F, is left out, so its count can be short. That limit may run through a band here, so the marks and centres of H 1s and C 2p may depend on it.", "The highest energy at which K 3p holds most of the states is −13.03 eV, with no empty range between that and the next filled states.", "The remaining notes are on the crystal's structure and ground state.", "At its size, the gap in r²SCAN+rVV10 is typically 20 to 40% too narrow, by our tests, and can be under half the real one."]}, "run_times": {"this_property": ["Our DFT code, r²SCAN+rVV10 single point with density of states (52 atoms, 96 k-points, 294-point k-mesh for the density of states): 5.8 min on 16 vCPUs (Intel Xeon)."]}}